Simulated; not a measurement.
{"material": "amorphous SiO₂/largely crystalline HfO₂ with an oxide layer of Sn, at 3.6×10¹⁴ cations/cm²", "family": "thinner and thicker dipole layers between amorphous silica and largely crystalline hafnia", "design": {"dopant": "Sn", "codopant": null, "share": 50, "cations": 4}, "added_cations_1e14_per_cm2": {"Sn": 3.63}, "method": "Learned potentials made this structure. NEP89 quenched the two films, and PET-MAD relaxed them, and then, with every mass set to 25 u, melted the middle of the stack at 5000 K, held it at 3200 K for 4.5 ps, cooled it to 1400 K in 9 ps and then to 100 K, and relaxed it. r²SCAN at 500 eV (PAW, Γ point, dipole correction) then relaxed it for up to 12 steps, towards 0.12 eV/Å. Atoms tagged 0 stayed where the potentials put them, and those tagged 2 moved as one body. The undoped stacks' and crystalline oxides' values were calculated beforehand in the DFT code, with the same PAW files. A threshold shift is the vacuum step of a blank, which is the same stack with a layer of HfO₂, less this stack's. The blank's layer has as many cations as this one. What HSE06 adds to the blank is taken from a blank with eight. No cell was tested for whether bonds still join the silica to the hafnia.", "check_against_measurements": "At this dose the method failed its check. With La, Al and Y, mean shifts from the blank were 0.165 V off, where predicting no shift gives 0.166, though the three came out in the measured order. From the stack with no layer, which wasn't the check's zero, they were 0.05 V off. The measured values were interpolated or scaled from other doses, and the other elements and quantities are unchecked at this one. No measured shift was compared for Sn.", "limits": "There is no silicon channel, gate metal or fixed charge, and the layer was put at the interface by hand. The potentials have no explicit long-range electrostatics. PET-MAD's energies favour large dipoles more than r²SCAN's do, so it probably exaggerates differences between layers. The slab's free faces can set its gap. The melt's height is fixed by an assumed volume for each oxide, which the added thickness mostly repeats.", "note": "This is one small glass. Its step scatters from glass to glass by 0.6 to 1.2 V, depending on the layer, so only the mean of many is a prediction. A state's shares are as the DFT code divides it among the atoms, and another division would give other shares.", "zero_of_the_shifts": "The blank only adds HfO₂ to HfO₂, which should shift nothing, yet its vacuum step lies 0.21 ± 0.05 V from that of the stack with no layer, for an unknown cause. So the zero of these shifts is unsure by about that much, and those from the blank were mostly more negative than the measured ones. This layer's mean shift is negative from the blank and positive from the stack with no layer, so the calculation doesn't show which way it moves a threshold.", "threshold_shift_of_all_cells_V": {"mean": -0.082, "standard_error": 0.066, "cells": 118, "mean_from_the_stack_with_no_layer": 0.111}, "r2SCAN": {"vacuum_step_hafnia_less_silica_eV": -1.263, "slab_gap_eV": 3.473, "highest_filled_state_shares": {"O": 0.95, "Si": 0.0, "Hf": 0.05, "Sn": 0.0}, "lowest_empty_state_shares": {"O": 0.56, "Si": 0.08, "Hf": 0.01, "Sn": 0.35}, "threshold_shift_V": -0.14, "largest_force_left_eV_per_angstrom": 0.06, "dopants": {"Sn": {"effective_coordination_number": 4.48, "oxygen_bond_angstrom": 1.98, "share_of_its_oxygens_on_Si": 0.56, "share_of_its_oxygens_on_Hf": 0.44}}, "Si_O_Si_bridges": 39, "oxygens_on_one_Si": 18, "O_O_bonds": 0}, "structure_from_the_learned_potentials": {"cell_angstrom": [10.5, 10.5, 28.0], "elements": "O O O Si O Si Si Si Si O O O Si O O Si O O Si O Si O O Si O Si O Si O Si O O O O O Si O O Si O Si O O O O O O Si O O O O O O O Si O Si Si Si Si O Si O O O O O Si O O O O Hf O Hf Hf O O O O O O O O O Hf Hf O O O Hf O Hf O O O O Hf O Hf O O O Hf O Hf Hf O O O O Hf Hf Hf O Hf Hf O Hf O O O Hf Hf Hf O O O Hf O Hf O O O O O O O O Hf O O O O Sn O O Sn Sn O O Sn O O O", "tags": "101001111001011111000011000010001111110101010010000100011110101101010100221221221222211121211122222122112111212212211112111122121221112121111222111111111111", "positions_angstrom": [[1.44, 7.878, 10.613], [8.64, 5.703, 7.585], [2.229, 9.86, 9.282], [5.654, 4.928, 6.775], [6.681, 10.021, 8.884], [5.993, 0.962, 9.178], [1.518, 2.951, 15.3], [7.338, 6.139, 14.145], [0.791, 8.103, 12.107], [6.353, 4.644, 8.221], [8.553, 8.902, 7.466], [1.076, 3.607, 11.272], [1.719, 0.686, 8.566], [8.063, 0.429, 11.999], [7.697, 2.939, 12.677], [9.462, 10.413, 11.358], [4.619, 0.709, 10.043], [0.13, 1.018, 11.71], [2.967, 1.622, 5.996], [2.766, 3.223, 5.686], [8.082, 9.222, 8.964], [2.188, 3.916, 8.054], [7.886, 7.858, 9.812], [1.34, 1.995, 11.215], [8.873, 7.211, 5.437], [7.969, 4.474, 8.431], [9.904, 9.843, 5.425], [2.728, 4.519, 6.639], [7.967, 4.665, 14.817], [0.227, 0.651, 5.966], [0.451, 7.987, 6.807], [4.494, 1.259, 5.503], [7.8, 1.923, 15.116], [9.199, 10.129, 9.772], [8.308, 4.702, 9.98], [2.574, 8.31, 9.465], [1.366, 1.801, 9.623], [5.565, 6.073, 11.032], [8.563, 2.838, 6.044], [2.813, 1.576, 11.812], [8.208, 5.837, 6.014], [6.951, 1.901, 10.143], [2.876, 1.287, 7.591], [5.562, 1.525, 12.29], [8.455, 3.114, 7.657], [5.592, 3.574, 5.909], [7.89, 6.036, 12.639], [9.53, 8.482, 6.253], [0.432, 0.506, 7.582], [6.58, 5.996, 5.967], [1.726, 0.815, 5.304], [9.926, 8.99, 12.017], [4.114, 5.325, 6.9], [0.811, 6.047, 8.593], [7.326, 1.817, 5.628], [4.125, 6.724, 11.153], [4.204, 9.937, 12.47], [4.26, 0.832, 11.636], [3.39, 8.789, 13.233], [1.43, 6.865, 7.341], [7.093, 1.731, 11.779], [1.761, 5.754, 6.19], [7.272, 3.176, 14.261], [0.729, 6.757, 12.968], [8.563, 4.352, 5.358], [3.081, 5.573, 10.774], [5.712, 1.647, 7.742], [4.001, 8.017, 10.154], [5.797, 2.002, 6.171], [3.324, 8.894, 14.878], [2.737, 7.598, 7.972], [9.898, 2.016, 5.662], [8.264, 3.081, 20.882], [9.738, 10.08, 22.267], [9.815, 1.018, 18.41], [9.74, 3.08, 22.267], [1.901, 8.33, 21.164], [6.896, 8.384, 19.155], [0.534, 4.828, 22.634], [3.014, 6.58, 20.879], [6.258, 3.891, 16.757], [5.735, 6.582, 20.685], [8.593, 1.331, 22.695], [3.342, 4.83, 22.693], [8.262, 6.583, 20.883], [3.151, 3.051, 15.612], [2.984, 1.824, 17.486], [1.1, 10.067, 15.076], [0.533, 8.331, 22.637], [3.055, 5.962, 15.005], [5.734, 10.08, 20.686], [6.012, 10.051, 18.386], [1.746, 6.934, 16.881], [0.532, 6.569, 18.479], [0.487, 3.079, 20.679], [5.782, 1.33, 22.642], [3.016, 3.08, 20.879], [8.593, 8.332, 22.696], [4.488, 3.079, 22.269], [1.084, 2.772, 16.902], [7.151, 1.331, 21.171], [3.341, 1.331, 22.692], [3.897, 3.321, 18.334], [9.891, 8.41, 18.073], [7.153, 4.831, 21.169], [6.933, 1.358, 18.974], [5.944, 6.736, 18.509], [0.652, 9.974, 18.554], [0.485, 10.079, 20.68], [4.617, 5.928, 17.174], [0.485, 6.581, 20.68], [8.594, 4.833, 22.694], [8.948, 8.276, 16.24], [7.149, 8.332, 21.172], [1.903, 4.828, 21.164], [1.816, 1.342, 19.06], [0.972, 6.223, 14.947], [0.067, 3.221, 18.622], [6.806, 4.842, 18.995], [4.485, 10.08, 22.27], [1.872, 10.352, 16.882], [7.463, 9.937, 16.977], [1.48, 4.786, 19.007], [4.692, 4.6, 15.472], [1.902, 1.331, 21.163], [9.738, 6.581, 22.267], [1.695, 8.28, 19.122], [5.782, 4.83, 22.639], [7.433, 6.821, 17.2], [4.486, 6.579, 22.269], [5.737, 3.079, 20.685], [5.794, 3.021, 18.506], [8.006, 7.48, 14.711], [9.867, 6.158, 16.423], [3.34, 8.33, 22.691], [4.764, 8.453, 17.704], [0.533, 1.331, 22.635], [4.766, 0.959, 17.601], [9.738, 10.303, 15.819], [9.53, 5.022, 18.671], [8.216, 4.953, 17.088], [3.013, 10.08, 20.88], [8.262, 10.081, 20.883], [5.781, 8.33, 22.644], [0.815, 4.238, 14.694], [8.562, 1.141, 16.786], [0.251, 8.223, 15.141], [5.779, 6.074, 14.548], [3.583, 7.472, 16.381], [7.454, 6.267, 10.805], [1.246, 1.522, 14.58], [8.874, 3.051, 17.354], [1.68, 4.721, 9.749], [3.81, 7.358, 12.641], [5.682, 3.404, 14.259], [1.785, 9.17, 12.969]]}, "structure_after_r2SCAN": {"cell_angstrom": [10.5, 10.5, 28.0], "elements": "O O O Si O Si Si Si Si O O O Si O O Si O O Si O Si O O Si O Si O Si O Si O O O O O Si O O Si O Si O O O O O O Si O O O O O O O Si O Si Si Si Si O Si O O O O O Si O O O O Hf O Hf Hf O O O O O O O O O Hf Hf O O O Hf O Hf O O O O Hf O Hf O O O Hf O Hf Hf O O O O Hf Hf Hf O Hf Hf O Hf O O O Hf Hf Hf O O O Hf O Hf O O O O O O O O Hf O O O O Sn O O Sn Sn O O Sn O O O", "tags": "101001111001011111000011000010001111110101010010000100011110101101010100221221221222211121211122222122112111212212211112111122121221112121111222111111111111", "positions_angstrom": [[1.466, 7.894, 10.563], [8.64, 5.703, 7.585], [2.267, 9.877, 9.276], [5.654, 4.928, 6.775], [6.681, 10.021, 8.884], [6.027, 0.977, 9.167], [1.716, 3.064, 15.136], [7.523, 6.27, 14.066], [0.856, 8.165, 12.057], [6.353, 4.644, 8.221], [8.553, 8.902, 7.466], [1.09, 3.618, 11.264], [1.719, 0.686, 8.566], [8.077, 0.449, 11.996], [7.819, 3.0, 12.573], [9.475, 10.433, 11.35], [4.648, 0.776, 10.017], [0.145, 1.033, 11.702], [2.967, 1.622, 5.996], [2.766, 3.223, 5.686], [8.082, 9.222, 8.964], [2.188, 3.916, 8.054], [7.88, 7.862, 9.798], [1.36, 2.008, 11.213], [8.873, 7.211, 5.437], [7.969, 4.474, 8.431], [9.904, 9.843, 5.425], [2.728, 4.519, 6.639], [8.167, 4.793, 14.705], [0.227, 0.651, 5.966], [0.451, 7.987, 6.807], [4.494, 1.259, 5.503], [8.003, 2.063, 15.027], [9.2, 10.13, 9.77], [8.333, 4.688, 9.973], [2.609, 8.325, 9.442], [1.366, 1.802, 9.622], [5.596, 6.042, 11.018], [8.563, 2.838, 6.044], [2.846, 1.602, 11.787], [8.208, 5.837, 6.014], [7.01, 1.91, 10.105], [2.876, 1.287, 7.591], [5.607, 1.634, 12.254], [8.455, 3.114, 7.657], [5.592, 3.574, 5.909], [8.051, 6.147, 12.553], [9.53, 8.482, 6.253], [0.432, 0.506, 7.582], [6.58, 5.996, 5.967], [1.726, 0.815, 5.304], [9.977, 9.023, 12.004], [4.114, 5.325, 6.9], [0.811, 6.047, 8.593], [7.326, 1.817, 5.628], [4.164, 6.724, 11.101], [4.323, 9.986, 12.38], [4.315, 0.91, 11.603], [3.497, 8.846, 13.125], [1.43, 6.865, 7.341], [7.147, 1.78, 11.744], [1.761, 5.754, 6.19], [7.464, 3.304, 14.165], [0.836, 6.819, 12.905], [8.563, 4.352, 5.358], [3.113, 5.574, 10.729], [5.712, 1.647, 7.742], [4.045, 8.017, 10.104], [5.797, 2.002, 6.171], [3.457, 8.985, 14.76], [2.737, 7.598, 7.972], [9.898, 2.016, 5.662], [8.528, 3.243, 20.715], [10.002, 10.242, 22.1], [10.065, 1.178, 18.288], [10.004, 3.242, 22.1], [2.165, 8.492, 20.997], [7.137, 8.542, 18.993], [0.798, 4.99, 22.468], [3.278, 6.742, 20.712], [6.492, 4.037, 16.633], [5.999, 6.744, 20.518], [8.857, 1.493, 22.528], [3.606, 4.992, 22.526], [8.526, 6.745, 20.716], [3.355, 3.146, 15.422], [3.218, 1.967, 17.306], [1.3, 10.195, 14.942], [0.797, 8.493, 22.47], [3.257, 6.067, 14.915], [5.998, 10.242, 20.519], [6.246, 10.193, 18.239], [1.965, 7.101, 16.754], [0.759, 6.717, 18.341], [0.751, 3.241, 20.512], [6.046, 1.492, 22.475], [3.28, 3.242, 20.712], [8.857, 8.494, 22.529], [4.752, 3.241, 22.102], [1.307, 2.894, 16.741], [7.415, 1.494, 21.004], [3.605, 1.493, 22.525], [4.122, 3.505, 18.095], [10.123, 8.558, 17.941], [7.417, 4.993, 21.002], [7.212, 1.507, 18.782], [6.187, 6.892, 18.365], [0.899, 10.124, 18.39], [0.749, 10.241, 20.513], [4.831, 6.076, 17.08], [0.749, 6.743, 20.513], [8.858, 4.995, 22.528], [9.153, 8.43, 16.122], [7.413, 8.494, 21.005], [2.167, 4.991, 20.997], [2.078, 1.503, 18.896], [1.174, 6.338, 14.859], [0.322, 3.372, 18.473], [7.052, 4.994, 18.838], [4.749, 10.242, 22.103], [2.115, 10.506, 16.722], [7.692, 10.072, 16.828], [1.737, 4.942, 18.833], [4.886, 4.718, 15.387], [2.166, 1.493, 20.996], [10.002, 6.743, 22.1], [1.956, 8.45, 18.958], [6.046, 4.992, 22.472], [7.67, 6.961, 17.066], [4.75, 6.741, 22.102], [6.001, 3.242, 20.518], [6.003, 3.159, 18.355], [8.213, 7.611, 14.6], [10.098, 6.293, 16.315], [3.604, 8.492, 22.524], [5.016, 8.606, 17.527], [0.797, 1.493, 22.468], [5.0, 1.13, 17.502], [9.965, 10.465, 15.73], [9.772, 5.165, 18.556], [8.45, 5.093, 16.984], [3.277, 10.243, 20.713], [8.526, 10.243, 20.716], [6.045, 8.492, 22.477], [1.012, 4.365, 14.562], [8.773, 1.294, 16.701], [0.442, 8.364, 15.022], [5.969, 6.22, 14.484], [3.805, 7.594, 16.255], [7.473, 6.26, 10.762], [1.419, 1.645, 14.407], [9.133, 3.202, 17.212], [1.683, 4.726, 9.742], [3.877, 7.395, 12.572], [5.877, 3.548, 14.162], [1.898, 9.242, 12.846]]}, "run_times": ["melt and quench of 2 cells with the learned potential PET-MAD, 64 runs (156 atoms): 2,024 to 5,084 s each on 4 vCPUs (AMD EPYC, Intel Xeon).", "r²SCAN relaxation, 128 runs (156 atoms): 91 to 918 s each on 16 vCPUs (AMD EPYC, Intel Xeon).", "HSE06 single point, 4 runs (156 atoms): 401 to 711 s each on 16 vCPUs (AMD EPYC, Intel Xeon)."]}